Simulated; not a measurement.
{"formula": "WMo2Se4S2", "space_group": "P3m1", "property": "effective masses", "method": {"name": "r²SCAN+rVV10 without spin–orbit coupling or phonons, as the bare bands' conductivity masses, averaged over each edge's carriers at 300 K", "program": "The DFT code and BoltzTraP2 26.3.1", "known_error": "In our tests against HSE06 with spin–orbit coupling, r²SCAN's mean masses were 8% off for the electrons of 12 semiconductors and 13% off for the holes of nine, which were mostly too light."}, "notes": ["A carrier's mass is the harmonic mean over directions.", "The distance to the next band is the least at one k-point, among the states within 0.1 eV of the edge.", "Spin–orbit coupling on its heavy atoms can change the masses markedly.", "Values are capped at 50 mₑ. A heavier mass is only rough, and the interpolation's noise can make it far too light."], "caution": "Some of these results are doubtful; see the notes after them.", "structure": {"cell": {"a": 3.255, "c": 19.965}, "sites": [["W", "1a", 0, 0, 0], ["Mo", "1a", 0, 0, 0.3498], ["Mo", "1b", "1/3", "2/3", 0.6801], ["Se", "1a", 0, 0, 0.5962], ["Se", "1a", 0, 0, 0.7639], ["Se", "1b", "1/3", "2/3", 0.2659], ["Se", "1b", "1/3", "2/3", 0.4337], ["S", "1b", "1/3", "2/3", 0.0769], ["S", "1b", "1/3", "2/3", 0.9231]], "relaxed_in": "r²SCAN+rVV10", "starting_structure": "a calculated one from the Alexandria database"}, "values": {"electron_mass_mₑ": 0.43, "electron_masses_by_direction_mₑ": {"in the ab plane": 0.29, "along c": "over 50"}, "electron_density_of_states_mass_mₑ": 1.1, "effective_density_of_conduction_states_at_300_K_per_cm3": 3e+19, "conduction_bottom_at": "K", "distance_to_the_next_conduction_band_eV": 0.59, "hole_mass_mₑ": 1.0, "hole_masses_by_direction_mₑ": {"in the ab plane": 0.85, "along c": 1.6}, "hole_density_of_states_mass_mₑ": 0.93, "effective_density_of_valence_states_at_300_K_per_cm3": 2.3e+19, "valence_top_at": "A", "distance_to_the_next_valence_band_eV": 0.09}, "ground_state": {"method": "r²SCAN+rVV10", "program": "dft", "energy_above_hull_meV_per_atom": 21, "magnetic_order": "none"}, "notes_on_the_results": {"notes": ["Electrons, whose edge lies at K: 0.29 mₑ in the ab plane and over 32000 along c, with a harmonic mean of 0.43. Their density-of-states mass, with all bands and valleys, is 1.13 mₑ. At the edge's own wavevector, the next band lies 0.66 eV higher. Among the states within 0.1 eV of the edge, that vertical distance falls to about 0.59 eV.", "With spin–orbit coupling the conduction bottom is at H, so the electrons' masses may differ from these.", "The remaining notes are on the crystal's structure and ground state.", "At its size, the gap in r²SCAN+rVV10 is typically 20 to 40% too narrow, by our tests, and can be under half the real one."]}, "run_times": {"this_property": ["r²SCAN+rVV10 single point with band energies, 2 runs (9 atoms, 144 k-points): 18 s (bands at 1 k-point) and 19 s (bands at 48 k-points) on 4 vCPUs (AMD EPYC).", "r²SCAN+rVV10 single point with band energies, 5 runs (9 atoms, 144 k-points): from 10 s (bands at 83 k-points) to 22 s (bands at 320 k-points) on 16 vCPUs (AMD EPYC), summing to 78 s.", "BoltzTraP2, band interpolation and Boltzmann transport (9 atoms, 3 bands, 381 irreducible k-points): 21 s on 4 vCPUs (AMD EPYC).", "Together these used 25 vCPU-minutes."]}}